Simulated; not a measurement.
{"molecule": "Ni(MeCp)(allyl)", "what": "How (allyl)(methylcyclopentadienyl)nickel ionises, takes up an electron and breaks into ions, in the gas", "formula": "C9H12Ni", "ligands": {"MeCp": "methylcyclopentadienyl", "allyl": "allyl"}, "about": "Each species is calculated as one molecule in vacuum, in its lowest form found. Molecules are chosen to fill series, and some have never been made.", "series": ["The ions of M(MeCp)(allyl), in the gas", "The ions of Ni(allyl)X, in the gas", "The ions of Ni(MeCp)X, in the gas", "The ions of Ni(MeCp)₂₋ₙ(allyl)ₙ, in the gas", "Ions by the loss of MeCp from M(MeCp)(allyl), in the gas", "Ions by the loss of X from Ni(allyl)X, in the gas", "Ions by the loss of MeCp from Ni(MeCp)X, in the gas", "Ions by the loss of allyl from M(MeCp)(allyl), in the gas", "Ions by the loss of allyl from Ni(allyl)X, in the gas", "Ions by the loss of X from Ni(MeCp)X, in the gas"], "method": {"program": "PySCF 2.15.1, with density fitting. Our own code converges most of its orbitals, by direct minimisation, moves the atoms, and does some of its sums in a faster order.", "structures": "Relaxed in ωB97X-D3(BJ) and def2-TZVP (def2-SVP on C and H past 12 atoms), with core potentials beyond Kr, and with diffuse s and p functions for an anion. Differences of its forces gave the harmonic vibrations. Hirshfeld's charges and spins rest on spherical, spin-restricted Hartree–Fock atoms in their ground configurations, with fractional fillings.", "search": "A neutral's shapes, conformers and spins were searched with the learned potential OrbMol-v2, and then with DFT. Each ion was relaxed in its likely spins, first in def2-SVP, from the neutral's structure, from forms that the potential proposed and, with up to 8 atoms, from stretched and bent ones. It's the lowest form that any start reached, even if its bonds changed. Other isomers weren't searched for, and may lie lower. For Ni(MeCp)(allyl)⁺, a low form with other bonds that the search had passed over was then tried in ωB97M-V. Whatever its spin, such a further form is given only if, with the shared terms, it's over 0.05 eV below the first in ωB97M-V, and below it in another functional too.", "energies": "Differences of single points on those structures, with all electrons and scalar relativity (X2C), in x2c-TZVPPall with diffuse s, p and d functions (on H, x2c-TZVPall with a diffuse s). Each electronic state is the lowest found in ωB97X-D3(BJ), and the other methods start from it. Open shells are unrestricted, and so is a singlet where that was found to lower it. The main method is ωB97M-V, whose VV10 term is added after convergence, and B2GP-PLYP is a double hybrid. Each species has the spin that is lowest in ωB97M-V, unless all three other functionals put another lower. PBE0, and r²SCAN more so, tend to spread a hole or an extra electron too widely, which makes such ions too stable. An anion counts only if it holds its electron, in ωB97M-V and at its own structure, since the energy of one that doesn't depends on the basis.", "shared_terms": "Every method's value includes the same spin–orbit shift, from two-component X2C with Boettger's screening, in a split-valence basis, with 30% exact and 70% non-collinear Slater exchange, whose spin part is scaled where a transition metal's spin would otherwise change. In tests that scaling itself lowered a state by up to 0.14 eV (2% of an ionisation energy), and which states had it isn't recorded. The shift can also miss much of a degenerate level's lowering, which matters most in small radicals of heavy metals. Adiabatic values and thresholds are for 0 K, with the same unscaled zero-point energies. Vertical ones have none. An affinity is positive where the anion lies below the neutral.", "neutrals_whose_search_was_refined_in_PBE0-D3(BJ)_in_dft": ["Ni(MeCp)(allyl)", "Ni(allyl)", "MeCp", "Ni(MeCp)", "allyl"]}, "checks_against_measurements": ["On 24 measured vertical ionisation energies of transition metals' compounds (d⁰ and d¹⁰ halides and oxides, metallocenes and two carbonyls), ωB97M-V is off by a mean of 0.22 eV (2.3%), which passes the limit of 5% that was set beforehand, as do its trends. It had no case like this one, so this counts as unchecked.", "On 23 measured adiabatic ionisation energies of transition metals' compounds (small oxides, carbonyls, Cp compounds and three monofluorides), ωB97M-V is off by a mean of 0.22 eV (2.9%), which passes the limit of 5% that was set beforehand, as do its trends. It had no case like this one, so this counts as unchecked.", "On 36 measured adiabatic electron affinities of transition metals' compounds (mostly oxides and carbonyls, with only two halides), ωB97M-V is off by a mean of 0.20 eV (9.8%), which passes the limit of 12% that was set beforehand, as do its trends. It had no case like this one, so this counts as unchecked.", "On 14 measured vertical detachment energies (two thirds of them of metal halides' closed-shell anions), ωB97M-V is off by a mean of 0.13 eV (2.7%), but that is too few to judge. It gave no value for 1 more. Its mean signed error is -2.0%, and its largest is 0.22 eV. Its differences between related molecules are 17% off, and 5 of the 5 that are clearly not zero have the right sign. The other methods' mean errors are PBE0-D3(BJ) 11.1% on 14, r²SCAN-D4 15.0% on 14, B2GP-PLYP-D3(BJ) 5.4% on 14, CCSD(T) 1.2% on 14.", "On 16 measured thresholds of dissociative ionisation (of halomethanes, three hydrides and three carbonyls), ωB97M-V is off by a mean of 0.25 eV (2.1%), which passes the limit of 3% that was set beforehand, as do its trends. It had no case like this one, so this counts as unchecked.", "Vertical affinities and the other thresholds have no check of their own."], "check_of_the_search": "120 of these molecules, of up to 25 atoms, were drawn at random and calculated again from other starts, with twice the search. Of 63 main-group ones, 59 kept their ionisation energies and adiabatic affinity within 0.05 eV (about 0.5% of an ionisation energy), and in 1 a value changed by over 0.2 eV or only one search found the ion. Of 57 with a transition metal, 54 kept their ionisation energies and adiabatic affinity within 0.05 eV (about 0.5% of an ionisation energy), and in none a value changed by over 0.2 eV or only one search found the ion.", "check_in_a_second_code": "Psi4 1.11 repeated ωB97M-V's single points for 56 small molecules drawn at random, from its own first guess and with no search for the electronic state. Of 99 adiabatic ionisation energies and affinities, 88 agree within 0.02 eV (about 0.2% of an ionisation energy, or 1% of an affinity), and 9 differ by over 0.1 eV. In 8 of those Psi4's total energies are the higher, as they would be if it stopped in a higher state. The median difference is 0.3 meV. ", "doubts": ["Some of these results are doubtful; see the notes after them."], "ionisation": {"vertical_ionisation_energy": {"eV": {"ωB97M-V": 6.84, "PBE0-D3(BJ)": 6.7, "r²SCAN-D4": 6.69, "B2GP-PLYP-D3(BJ)": 7.74}, "agreement": "They agree on its sign, and span 1.05 eV (15% of ωB97M-V's).", "of_which_eV": {"spin–orbit": 0.0}}, "adiabatic_ionisation_energy": {"the_ion_is": "rearranged", "eV": {"ωB97M-V": 6.6, "PBE0-D3(BJ)": 6.62, "r²SCAN-D4": 7.17, "B2GP-PLYP-D3(BJ)": 7.08}, "agreement": "They agree on its sign, and span 0.57 eV (9% of ωB97M-V's).", "of_which_eV": {"zero-point": 0.07, "spin–orbit": 0.0}}, "the_ion's_relaxation_from_the_neutral's_structure_in_ωB97M-V_eV": -0.31, "the_orbital_that_is_emptied_in_ωB97M-V": {"percent_on": {"Ni 3d": 61, "C 2p": 35}, "rms_radius_Å": 1.5, "without_that_electron_it_is_a": "doublet"}, "notes": ["Ni(MeCp)(allyl)⁺ has 1 new C–C contact at a bonding distance (1.55 Å).", "A spectrum is unlikely to show the adiabatic value, since that form is so unlike the neutral, and a barrier may lie between them.", "In ωB97M-V a doublet form of Ni(MeCp)(allyl)⁺ with the neutral's bonds lies 0.01 eV higher at 0 K, and gives an ionisation energy of 6.61 eV."]}, "attachment": {"adiabatic_electron_affinity": {"eV": {"ωB97M-V": 0.44, "PBE0-D3(BJ)": 0.39, "r²SCAN-D4": 0.15, "B2GP-PLYP-D3(BJ)": 0.03}, "agreement": "They leave its sign open, as one is within 0.05 eV of zero, and span 0.41 eV (93% of ωB97M-V's).", "of_which_eV": {"zero-point": 0.17, "spin–orbit": 0.0}}, "anion's_vertical_detachment_energy": {"eV": {"ωB97M-V": 1.14, "PBE0-D3(BJ)": 1.05, "r²SCAN-D4": 0.84, "B2GP-PLYP-D3(BJ)": 1.76}, "agreement": "They agree on its sign, and span 0.92 eV (81% of ωB97M-V's).", "of_which_eV": {"spin–orbit": -0.01}}, "the_extra_electron's_orbital_in_the_relaxed_anion_in_ωB97M-V": {"percent_on": {"C 2p": 49, "Ni 3d": 48}, "rms_radius_Å": 1.9, "without_that_electron_it_is_a": "singlet"}, "notes": ["At the neutral's structure, Ni(MeCp)(allyl)⁻ isn't bound in these calculations, so no vertical affinity is given."]}, "breaking": {"a_threshold_is": "The least energy that an electron has to bring, for two parts at rest in their lowest forms. An ion can appear later than that, since no barrier or rate of breaking is calculated, and attachment happens only at the molecule's resonances, which aren't calculated either. A negative threshold means that the step gives out energy. To break a bond into neutrals or an ion pair, an electron usually has to excite the molecule first, which can take several eV more than the energy given. Only the breaks that are listed were calculated, and another, such as one within a ligand or the loss of H2 or HX, may need less.", "breaks": [{"parts": [{"species": "Ni(allyl)", "name": "(allyl)nickel", "spins": {"Ni(allyl)": "doublet", "Ni(allyl)⁺": "singlet", "Ni(allyl)⁻": "triplet"}, "in_ωB97M-V_eV": {"adiabatic ionisation energy": 6.73, "adiabatic electron affinity": 0.56}}, {"species": "MeCp", "name": "methylcyclopentadienyl radical", "spins": {"MeCp": "doublet", "MeCp⁺": "triplet", "MeCp⁻": "singlet"}, "in_ωB97M-V_eV": {"adiabatic ionisation energy": 8.0, "adiabatic electron affinity": 1.6}}], "thresholds": [{"bond dissociation energy at 0 K": "Ni(MeCp)(allyl) → Ni(allyl) + MeCp", "eV": {"ωB97M-V": 3.69, "PBE0-D3(BJ)": 3.68, "r²SCAN-D4": 4.14, "B2GP-PLYP-D3(BJ)": 4.31}, "agreement": "They agree on its sign, and span 0.63 eV (17% of ωB97M-V's).", "of_which_eV": {"zero-point": -0.19, "spin–orbit": 0.0}}, {"dissociative ionisation": "e⁻ + Ni(MeCp)(allyl) → Ni(allyl)⁺ + MeCp + 2 e⁻", "eV": {"ωB97M-V": 10.42, "PBE0-D3(BJ)": 10.44, "r²SCAN-D4": 10.76, "B2GP-PLYP-D3(BJ)": 10.59}, "agreement": "They agree on its sign, and span 0.34 eV (3% of ωB97M-V's).", "of_which_eV": {"zero-point": -0.13, "spin–orbit": 0.0}, "dissociation_energy_of_Ni(MeCp)(allyl)⁺_into_these_in_ωB97M-V_eV": 3.82}, {"dissociative ionisation": "e⁻ + Ni(MeCp)(allyl) → Ni(allyl) + MeCp⁺ + 2 e⁻", "eV": {"ωB97M-V": 11.69, "PBE0-D3(BJ)": 11.58, "r²SCAN-D4": 11.98, "B2GP-PLYP-D3(BJ)": 12.19}, "agreement": "They agree on its sign, and span 0.61 eV (5% of ωB97M-V's).", "of_which_eV": {"zero-point": -0.16, "spin–orbit": 0.0}, "dissociation_energy_of_Ni(MeCp)(allyl)⁺_into_these_in_ωB97M-V_eV": 5.09}, {"dissociative attachment": "e⁻ + Ni(MeCp)(allyl) → Ni(allyl)⁻ + MeCp", "eV": {"ωB97M-V": 3.13, "PBE0-D3(BJ)": 2.98, "r²SCAN-D4": 3.35, "B2GP-PLYP-D3(BJ)": 3.62}, "agreement": "They agree on its sign, and span 0.64 eV (20% of ωB97M-V's).", "of_which_eV": {"zero-point": -0.22, "spin–orbit": 0.0}, "dissociation_energy_of_Ni(MeCp)(allyl)⁻_into_these_in_ωB97M-V_eV": 3.57}, {"dissociative attachment": "e⁻ + Ni(MeCp)(allyl) → Ni(allyl) + MeCp⁻", "eV": {"ωB97M-V": 2.09, "PBE0-D3(BJ)": 2.13, "r²SCAN-D4": 2.64, "B2GP-PLYP-D3(BJ)": 2.66}, "agreement": "They agree on its sign, and span 0.57 eV (27% of ωB97M-V's).", "of_which_eV": {"zero-point": -0.21, "spin–orbit": 0.0}, "dissociation_energy_of_Ni(MeCp)(allyl)⁻_into_these_in_ωB97M-V_eV": 2.53}, {"ion pair": "e⁻ + Ni(MeCp)(allyl) → Ni(allyl)⁺ + MeCp⁻ + e⁻", "eV": {"ωB97M-V": 8.82, "PBE0-D3(BJ)": 8.9, "r²SCAN-D4": 9.26, "B2GP-PLYP-D3(BJ)": 8.94}, "agreement": "They agree on its sign, and span 0.44 eV (5% of ωB97M-V's).", "of_which_eV": {"zero-point": -0.15, "spin–orbit": 0.0}}]}, {"parts": [{"species": "Ni(MeCp)", "name": "(methylcyclopentadienyl)nickel", "spins": {"Ni(MeCp)": "doublet", "Ni(MeCp)⁺": "triplet", "Ni(MeCp)⁻": "triplet"}, "in_ωB97M-V_eV": {"adiabatic ionisation energy": 6.71, "adiabatic electron affinity": 0.61}}, {"species": "allyl", "name": "allyl radical", "spins": {"allyl": "doublet", "allyl⁺": "singlet", "allyl⁻": "singlet"}, "in_ωB97M-V_eV": {"adiabatic ionisation energy": 8.01, "adiabatic electron affinity": 0.49}}], "thresholds": [{"bond dissociation energy at 0 K": "Ni(MeCp)(allyl) → Ni(MeCp) + allyl", "eV": {"ωB97M-V": 2.91, "PBE0-D3(BJ)": 2.97, "r²SCAN-D4": 3.57, "B2GP-PLYP-D3(BJ)": 3.47}, "agreement": "They agree on its sign, and span 0.66 eV (23% of ωB97M-V's).", "of_which_eV": {"zero-point": -0.19, "spin–orbit": -0.03}}, {"dissociative ionisation": "e⁻ + Ni(MeCp)(allyl) → Ni(MeCp)⁺ + allyl + 2 e⁻", "eV": {"ωB97M-V": 9.61, "PBE0-D3(BJ)": 9.51, "r²SCAN-D4": 9.94, "B2GP-PLYP-D3(BJ)": 10.66}, "agreement": "They agree on its sign, and span 1.15 eV (12% of ωB97M-V's).", "of_which_eV": {"zero-point": -0.12, "spin–orbit": 0.0}, "dissociation_energy_of_Ni(MeCp)(allyl)⁺_into_these_in_ωB97M-V_eV": 3.02}, {"dissociative ionisation": "e⁻ + Ni(MeCp)(allyl) → Ni(MeCp) + allyl⁺ + 2 e⁻", "eV": {"ωB97M-V": 10.92, "PBE0-D3(BJ)": 11.16, "r²SCAN-D4": 11.88, "B2GP-PLYP-D3(BJ)": 11.44}, "agreement": "They agree on its sign, and span 0.96 eV (9% of ωB97M-V's).", "of_which_eV": {"zero-point": -0.12, "spin–orbit": -0.03}, "dissociation_energy_of_Ni(MeCp)(allyl)⁺_into_these_in_ωB97M-V_eV": 4.32}, {"dissociative attachment": "e⁻ + Ni(MeCp)(allyl) → Ni(MeCp)⁻ + allyl", "eV": {"ωB97M-V": 2.29, "PBE0-D3(BJ)": 2.22, "r²SCAN-D4": 2.67, "B2GP-PLYP-D3(BJ)": 2.76}, "agreement": "They agree on its sign, and span 0.54 eV (24% of ωB97M-V's).", "of_which_eV": {"zero-point": -0.24, "spin–orbit": -0.04}, "dissociation_energy_of_Ni(MeCp)(allyl)⁻_into_these_in_ωB97M-V_eV": 2.73}, {"dissociative attachment": "e⁻ + Ni(MeCp)(allyl) → Ni(MeCp) + allyl⁻", "eV": {"ωB97M-V": 2.42, "PBE0-D3(BJ)": 2.57, "r²SCAN-D4": 3.24, "B2GP-PLYP-D3(BJ)": 3.0}, "agreement": "They agree on its sign, and span 0.82 eV (34% of ωB97M-V's).", "of_which_eV": {"zero-point": -0.26, "spin–orbit": -0.03}, "dissociation_energy_of_Ni(MeCp)(allyl)⁻_into_these_in_ωB97M-V_eV": 2.86}, {"ion pair": "e⁻ + Ni(MeCp)(allyl) → Ni(MeCp)⁺ + allyl⁻ + e⁻", "eV": {"ωB97M-V": 9.13, "PBE0-D3(BJ)": 9.11, "r²SCAN-D4": 9.6, "B2GP-PLYP-D3(BJ)": 10.2}, "agreement": "They agree on its sign, and span 1.09 eV (12% of ωB97M-V's).", "of_which_eV": {"zero-point": -0.2, "spin–orbit": 0.0}}]}], "notes": ["In ωB97M-V the lowest dissociative ionisation here is e⁻ + Ni(MeCp)(allyl) → Ni(MeCp)⁺ + allyl + 2 e⁻, at 9.61 eV. Another is lower in B2GP-PLYP-D3(BJ).", "In ωB97M-V the lowest dissociative attachment here is e⁻ + Ni(MeCp)(allyl) → Ni(allyl) + MeCp⁻, at 2.09 eV. It's the lowest in the other methods too."]}, "structures": [{"species": "Ni(MeCp)(allyl)", "spin": "singlet", "in_ωB97X-D3(BJ)": {"parts": [{"part": "Ni", "count": 1, "Hirshfeld_charge_e": 0.1}, {"part": "MeCp", "count": 1, "distances_Å": {"Ni–C": [2.075, 2.081, 2.107, 2.166, 2.174]}, "Hirshfeld_charge_e": -0.07}, {"part": "allyl", "count": 1, "distances_Å": {"Ni–C": [1.939, 1.978, 1.986]}, "Hirshfeld_charge_e": -0.03}], "angles_degrees": {"MeCp–Ni–allyl": [176]}, "zero_point_energy_eV": 5.004, "atoms_Å": "Ni 0.000 0.000 0.000; C 1.101 -0.942 1.530; C 0.509 -1.907 0.659; C 1.240 -2.958 -0.128; C -0.926 -1.803 0.787; C -1.211 -0.727 1.643; C 0.045 -0.158 2.069; H 2.169 -0.797 1.693; H 0.691 -3.222 -1.044; H 1.360 -3.878 0.468; H 2.242 -2.611 -0.419; H -1.649 -2.429 0.265; H -2.200 -0.357 1.913; H 0.156 0.689 2.745; C -0.124 1.923 -0.482; C -0.452 1.062 -1.557; C 0.515 0.088 -1.907; H -0.904 2.552 -0.042; H 0.900 2.299 -0.378; H -1.489 0.967 -1.899; H 1.580 0.348 -1.896; H 0.236 -0.723 -2.587"}}, {"species": "Ni(MeCp)(allyl)⁺", "spin": "doublet", "⟨S²⟩_in_ωB97M-V": 0.76, "spins_relaxed": ["doublet", "quartet"], "starts_relaxed": {"by the learned potential": 30, "by DFT": 5}, "in_ωB97X-D3(BJ)": {"parts": [{"part": "Ni", "count": 1, "Hirshfeld_charge_e": 0.3, "Hirshfeld_spin": 0.93}, {"part": "MeCp", "count": 1, "distances_Å": {"Ni–C": [2.155, 2.158, 2.215, 2.249, 2.468]}, "Hirshfeld_charge_e": 0.43, "Hirshfeld_spin": 0.07}, {"part": "allyl", "count": 1, "distances_Å": {"Ni–C": [2.122, 2.127, 2.782]}, "Hirshfeld_charge_e": 0.27, "Hirshfeld_spin": 0.0}], "angles_degrees": {"MeCp–Ni–allyl": [92]}, "zero_point_energy_eV": 5.073, "atoms_Å": "Ni 0.000 0.000 0.000; C 1.298 0.297 1.770; C 0.687 -0.939 1.817; C 1.341 -2.288 1.823; C -0.772 -0.711 1.883; C -1.013 0.643 1.902; C 0.295 1.411 2.004; H 2.378 0.456 1.729; H 0.813 -2.998 1.169; H 1.311 -2.701 2.844; H 2.392 -2.224 1.512; H -1.526 -1.501 1.920; H -1.999 1.110 1.960; H 0.417 1.796 3.036; C 0.401 2.571 0.985; C -0.035 2.086 -0.390; C 0.790 1.482 -1.305; H -0.239 3.407 1.302; H 1.437 2.941 0.957; H -1.064 2.321 -0.694; H 1.871 1.414 -1.139; H 0.433 1.273 -2.320"}}, {"species": "Ni(MeCp)(allyl)⁻", "spin": "doublet", "⟨S²⟩_in_ωB97M-V": 0.76, "spins_relaxed": ["doublet", "quartet"], "starts_relaxed": {"by the learned potential": 26, "by DFT": 4}, "in_ωB97X-D3(BJ)": {"parts": [{"part": "Ni", "count": 1, "Hirshfeld_charge_e": 0.09, "Hirshfeld_spin": 0.8}, {"part": "MeCp", "count": 1, "distances_Å": {"Ni–C": [2.178, 2.189, 2.43, 2.44, 2.584]}, "Hirshfeld_charge_e": -0.56, "Hirshfeld_spin": 0.09}, {"part": "allyl", "count": 1, "distances_Å": {"Ni–C": [1.96, 2.142, 2.154]}, "Hirshfeld_charge_e": -0.52, "Hirshfeld_spin": 0.11}], "angles_degrees": {"MeCp–Ni–allyl": [170]}, "zero_point_energy_eV": 4.836, "atoms_Å": "Ni 0.000 0.000 0.000; C 2.123 0.324 0.359; C 1.422 0.455 1.601; C 1.490 -0.494 2.768; C 0.743 1.710 1.574; C 1.024 2.348 0.335; C 1.868 1.497 -0.418; H 2.791 -0.498 0.090; H 0.525 -0.533 3.299; H 1.716 -1.517 2.428; H 2.268 -0.200 3.498; H 0.096 2.093 2.367; H 0.610 3.301 -0.003; H 2.229 1.681 -1.432; C -0.925 -0.804 -1.757; C -1.768 -0.552 -0.642; C -1.670 -1.217 0.608; H -1.057 -0.209 -2.668; H -0.479 -1.797 -1.898; H -2.452 0.308 -0.707; H -1.276 -2.240 0.659; H -2.343 -0.923 1.421"}}], "notes_on_the_results": {"doubts": ["The double hybrid lies 0.90 eV outside the other functionals' range for the vertical ionisation energy (and over 0.6 eV for the anion's vertical detachment energy and 1 threshold). Either side may be wrong, as where one determinant describes a species badly.", "The methods disagree on the form of Ni(MeCp)(allyl)⁺: another is lower in PBE0-D3(BJ) and r²SCAN-D4, by up to 0.68 eV.", "The methods disagree on the spin of MeCp⁺: the singlet is lower in ωB97M-V, by up to 0.04 eV. The relaxed MeCp⁺ is taken as the triplet in every method.", "The methods disagree on the spin of Ni(MeCp)⁺: the singlet is lower in B2GP-PLYP-D3(BJ), by up to 0.11 eV. The relaxed Ni(MeCp)⁺ is taken as the triplet in every method.", "The singlet of Ni(MeCp)⁻ lies too close to its triplet to be sure of its spin.", "In the reference determinant of B2GP-PLYP-D3(BJ), Ni(MeCp)(allyl)⁺ at the neutral's structure is a mixture of spins (⟨S²⟩ is 1.12, against 0.75 for a pure doublet), which makes B2GP-PLYP-D3(BJ) less sure.", "In the reference determinant of B2GP-PLYP-D3(BJ), Ni(MeCp)(allyl) at the anion's structure is a mixture of spins (⟨S²⟩ is 0.83, against 0.00 for a pure singlet), which makes B2GP-PLYP-D3(BJ) less sure.", "In r²SCAN-D4 the adiabatic ionisation energy is above the vertical one, by up to 0.41 eV in electronic energy, which a method's own lowest structures and states couldn't give. These are single points on ωB97X-D3(BJ)'s, so at least one of the two values is poor there."]}, "run_times": ["ωB97X-D3(BJ) relaxations of a neutral species, with its vibrations, and its single points in four functionals and with spin–orbit coupling, and its ions at that structure, its Hartree–Fock orbitals and its dipole in small fields, in PySCF, 2 runs (14 to 22 atoms): 1,787 to 1,867 s each on 8 vCPUs (AMD EPYC).", "search over the ions' shapes, conformers and spins, with the learned potential OrbMol-v2, 5 runs (8 to 22 atoms): 34 to 162 s each on 4 vCPUs (AMD EPYC).", "ωB97X-D3(BJ) relaxations of a cation, with its vibrations, and its single points in four functionals and with spin–orbit coupling, in PySCF, 3 runs (14 to 22 atoms): 772 to 2,870 s each on 8 vCPUs (AMD EPYC, Intel Xeon).", "ωB97X-D3(BJ) relaxations of an anion, with its vibrations, and its single points in four functionals and with spin–orbit coupling, in PySCF, 2 runs (14 to 22 atoms): 1,949 to 3,281 s each on 8 vCPUs (AMD EPYC).", "ωB97X-D3(BJ) relaxations of a neutral species, with its vibrations, and its single points in four functionals and with spin–orbit coupling, and its ions at that structure, its Hartree–Fock orbitals and its dipole in small fields, in PySCF, 3 runs (8 to 13 atoms): 275 to 910 s each on 4 vCPUs (AMD EPYC).", "ωB97X-D3(BJ) relaxations of a cation, with its vibrations, and its single points in four functionals and with spin–orbit coupling, in PySCF, 3 runs (8 to 13 atoms): 130 to 651 s each on 4 vCPUs (AMD EPYC).", "ωB97X-D3(BJ) relaxations of an anion, with its vibrations, and its single points in four functionals and with spin–orbit coupling, in PySCF, 3 runs (8 to 13 atoms): 205 to 1,134 s each on 4 vCPUs (AMD EPYC).", "a repeat of two charges' ωB97M-V single points, for the orbital between them, in PySCF (22 atoms): 179 s on 8 vCPUs (AMD EPYC)."]}